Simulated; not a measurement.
{"step": "Co(CO)4* → Co(CO)3* + CO*", "covered_by": "CO*, 4 in the cell, or 4.4 a nm²", "face": "CoAl(110)", "about": "Part of a network of reactions for the thermal atomic layer deposition of CoAl on itself. The slab was cut from the crystal at rev-vdW-DF2's lattice (a = 2.839 Å), and is 6.2 Å thick, with its lowest 50% of atoms held and Al and Co outermost. It's the face that NiAl and RhAl have lowest in rev-vdW-DF2, and its surface energy is 5% above that of CoAl's own lowest, (210), at the middle of the film's range of chemical potentials. In rev-vdW-DF2's tests of this slab with Cl, CO and an adatom, a finer k-mesh than the energies' moved an energy of adsorption by up to 0.02 eV (0.8%), a wider cell (where the site was the same) by 0.006 eV (0.3%), and more held layers by 0.04 eV (1.9%), where the percentages are of those energies' mean size. The clean slab has no moment in rev-vdW-DF2, but r²SCAN+rVV10 has a magnetic state that is 41 meV an atom lower, which isn't used.", "method": "Plane-wave PAW DFT in our DFT code. rev-vdW-DF2 made the structures and vibrations, from starts that learned potentials proposed, and r²SCAN+rVV10, optB88-vdW and RPBE are single points on those structures. optB88-vdW is close kin to rev-vdW-DF2, so their agreement shows little. RPBE has no dispersion, so it binds large fragments too weakly, to the slab and to each other. A star marks what is adsorbed. Energies are electronic, with no zero-point energy unless they say so. PET-MAD ran with D3 dispersion. The slab is Al32Co32, with its lowest 32 atoms held, in a cell of 0.91 nm² by 25 Å, with a dipole correction. Its k-mesh is 2×2 shifted for structures and 3×3 shifted for energies, which are extrapolated from a Gaussian smearing of 0.2 eV. Each energy had a search for lower electronic states. rev-vdW-DF2's also tested for a magnet, and the other methods have spin only where it found one. In a bond or a structure the slab's atoms are marked (s) and the layer's (l), and z is from the slab's highest atom under the layer alone. Atoms count as bonded within 1.22 times the sum of their covalent radii plus 0.1 Å, and hollows of different stacking aren't told apart. Wavenumbers are with the slab held still, so by the reduced mass the stretch of a bond to one of its atoms is too low, by up to about half where that atom is much the lighter. The layer is held still too, so the stretch of a heavy atom's bond to one of its light atoms can be several times too low. The layer's copies are spectators, and whatever the equation names is added to them. Every structure has that same count, which stay whole on the slab but are arranged anew, and its energy is taken against the layer alone, as its own search arranged it, which needn't be the lowest way. What is added can squeeze the spectators into the rest of a small cell, which can cost more than on a wide face at this coverage. Only a metal atom that is added, bare or in a complex, may bond to spectators, and not if one of its ligands is their like. Any other bond to one counts as another species, and so as another step. Whether such a layer would form, or last at a process's temperature, isn't tested here. Each reactant and product is at its lowest found, in a cell of its own with the whole layer. But Co(CO)4* was sought by landing the free molecule, so a lower form may lie behind a barrier. A path may pass through such a form, and the values still count from the given one.", "the_layer_alone_in_rev-vdW-DF2": {"copies_by_their_bonds": {"C to 1 Co": 4}}, "search": "The learned potential PET-MAD began 18 scans and 40 guesses with the bonds half made, tried tops in 96 further arrangements of the spectators, and refined the lowest. DFT tried 2 of its lowest paths, and a lower one may exist. Moves between sites, of the spectators too, are taken to be faster than the step.", "known_errors": ["Against 15 barriers of small molecules on Ru, Rh, Ir and NiAl, derived from measurements (three are those of functionals that match molecular beams, one of them RPBE), the mean absolute error was 0.41 eV (46% of the mean size) in rev-vdW-DF2, 0.50 (55%) in r²SCAN+rVV10, 0.35 (39%) in optB88-vdW and 0.16 (18%) in RPBE. On average rev-vdW-DF2 put the 7 from the gas 0.56 eV (77%) too low, the 5 splittings on the surface 0.29 eV (31%) too low and the 3 recombinations 0.28 eV (22%) too high. In rev-vdW-DF2, 29 differences between them of over 0.2 eV (0.87 on average) were 58% off, and 86% had the right sign. So rev-vdW-DF2 missed our pass mark (0.2 eV and 25%, with differences under 50% off and 85% right in sign). RPBE met it. Trends between faces are barely tested. No measured case had a halogen, a precursor or a large ligand, or was on Mo or a silicide.", "In all 26 whole reactions that were checked against tabulated enthalpies (of metal halides, carbonyls and RuO₄), all four methods put the way from the gaseous precursor to the film too far uphill, by a mean 1.6 to 1.9 eV a molecule (47% to 57% of the mean size). Their spread doesn't show this error, and how it's shared among the steps is unknown.", "That check is of clean faces. Among spectators only two values were checked, water's binding among O on Ru and CO's barrier to burning among O on Rh (with 0.44 of a layer, against the measured 0.5), and the mean absolute error was 0.18 eV (20% of the mean size) in rev-vdW-DF2, 0.33 (37%) in r²SCAN+rVV10, 0.18 (21%) in optB88-vdW and 0.27 (30%) in RPBE. These are too few for a pass.", "A lower arrangement may exist. A fragment that is no step's reactant has seldom had such a start.", "Of 161 random states and tops on covered faces, a search twice as long from another seed found one lower by over 0.1 eV for 29 (18%), by 1.12 eV at most, and only a higher one for 25. It found one for 1 of the 2 that had none.", "In 14 random cases with no spin in the narrower cells, VASP's r²SCAN+rVV10 gave the saddles' heights over their two ends within 0.008 eV of this program's on average (1.0% of their mean size), and 0.04 eV at worst."], "outcome": "On the lowest proposed path DFT found no saddle, and its start relaxed straight to the products. The top is no stationary point: DFT relaxed it with its reacting coordinates held where PET-MAD's path was highest, and with springs on any other bond within the adsorbate that was about to part. Its distances from the slab were held too, as a first relaxation slid away from that point or was otherwise unsound.", "top_above_the_reactants_eV": {"covered": {"rev-vdW-DF2": 0.19, "r²SCAN+rVV10": 0.23, "optB88-vdW": 0.14, "RPBE": 0.1, "range": "0.13 eV, 79% of their mean size (0.09 eV without RPBE)"}}, "top_above_the_free_molecule_eV": {"covered": {"rev-vdW-DF2": -3.35, "r²SCAN+rVV10": -3.62, "optB88-vdW": -3.33, "RPBE": -1.43, "range": "2.19 eV, 75% of their mean size (0.29 eV without RPBE)", "signs": "agree"}}, "entrance": "PET-MAD pressed the molecule through the layer onto the slab and lifted it off in several ways, and DFT relaxed only the highest point of the lowest one or two, with the height of its centre held and springs that keep its bonds from stretching far, which can raise it. A point whose layer then moved by over 0.8 Å is passed over, so the easiest way in may be lower. It lay 3.8 Å from the slab, and at -0.30 eV against the free molecule in rev-vdW-DF2. So no clear barrier over the gas was seen, but the potential may hide one further in. The layer moved by up to 0.4 Å in that relaxation, so a point further in may lie higher.", "rates": {"about": "By transition-state theory, at kT/h over the highest in free energy of the top and the two sides, with no tunnelling, diffusion or count of equivalent paths. Where two fragments meet, a constant is per site, and is to be multiplied by both coverages. The adsorbate's atoms vibrate harmonically on a rigid slab, with imaginary modes and those under 50 cm⁻¹ raised to that, which understates the entropy of what is loosely bound. They leave out the layer's own vibrations and the entropy of its arrangements. The products apart have no energy here, so no rise to them is counted.", "°C": [200, 300, 400], "forward": {"rev-vdW-DF2_zero_point_change_to_the_top_eV": -0.01, "rev-vdW-DF2_prefactor_over_the_top_at_300_°C_per_s": "7.3e+12", "log10_rate_constant_per_s": {"rev-vdW-DF2": [10.9, 11.3, 11.5], "r²SCAN+rVV10": [10.5, 10.9, 11.2], "optB88-vdW": [11.5, 11.8, 12.0], "RPBE": [11.9, 12.1, 12.3], "range": [1.4, 1.2, 1.1], "range_without_RPBE": [1.0, 0.9, 0.8]}}, "from_the_gas": {"about": "Of an ideal gas that is trapped at every collision, and then either leaves or takes this step, on 15 sites a nm². It assumes a free way to where the path begins, which may be a ready hole in the layer, so the real chance may be orders of magnitude lower.", "collisions_per_site_and_s_at_10_Pa": [6200.0, 5600.0, 5200.0], "log10_chance_per_collision_if_the_way_in_is_free": {"rev-vdW-DF2": [0.0, 0.0, 0.0], "r²SCAN+rVV10": [0.0, 0.0, 0.0], "optB88-vdW": [0.0, 0.0, 0.0], "RPBE": [0.0, 0.0, 0.0], "range": [0.0, 0.0, 0.0], "range_without_RPBE": [0.0, 0.0, 0.0]}}}, "in_rev-vdW-DF2": {"apart": {"Co(CO)4*": "Co to 2 Al and 2 Co; C to 1 Co; C to 1 Al and 1 Co; O to 1 Al"}, "along_the_path": {"top": {"eV_against_the_top_on_the_structures_mesh": 0.0, "parting_Co1–C8_Å": 2.15, "bonded": "Co to 2 Al and 2 Co; C to 1 Co (×2)"}, "after": {"eV_against_the_top_on_the_structures_mesh": -0.15, "parting_Co1–C8_Å": 2.8, "bonded": "Co to 2 Al and 1 Co; C to 1 Co (×2)"}}, "at_the_top": {"bonds_to_the_slab_Å": {"Co1–Al(s)": [2.35, 2.43], "Co1–Co(s)": [2.65, 2.7], "C2–Co(s)": [1.79], "C8–Co(s)": [1.79]}, "own_bonds_Å": {"Co1–C2": 2.22, "C2–O3": 1.18, "Co1–C4": 1.78, "C4–O5": 1.15, "Co1–C6": 1.77, "C6–O7": 1.15, "Co1–C8": 2.15, "C8–O9": 1.18}, "bader_charge_e": -1.25, "bader_charges_e": {"Co1": -0.14, "C2": 0.74, "O3": -1.09, "C4": 0.89, "O5": -1.11, "C6": 0.92, "O7": -1.09, "C8": 0.73, "O9": -1.09}, "work_function_eV": {"the_layer_alone": 5.67, "with_it": 6.17}, "wavenumbers_cm-1": "174i 59 65 80 83 87 107 124 140 169 187 295 326 372 408 420 431 447 459 490 511 513 527 1822 1842 1989 2028", "to_the_nearest_spectators_Å": ["C2–C(l) 3.18", "C8–C(l) 3.19", "O5–O(l) 3.20"], "structure_Å": "Co1 0.00 0.00 1.83; C2 -1.79 1.32 1.80; O3 -2.23 1.73 2.81; C4 0.86 1.26 2.75; O5 1.40 2.06 3.37; C6 -0.71 -1.01 3.10; O7 -1.13 -1.61 3.99; C8 1.78 -1.21 1.81; O9 2.32 -1.52 2.81; Al(s) 0.76 1.14 -0.08; Al(s) -1.00 -1.35 0.07; Co(s) -1.72 1.04 0.04; Co(s) 1.50 -1.24 0.04; C(l) -3.66 -1.26 1.72; C(l) -0.01 -3.85 1.72; O(l) 1.17 5.21 2.84"}}, "notes": ["On the clean face's lowest proposed path DFT found no saddle, as it only falls towards the products, so there is no top to compare."], "doubts": ["Some of these results are doubtful; see the notes after them."], "notes_on_the_results": {"doubts": ["In rev-vdW-DF2 1 of 6 starts of Co(CO)4* didn't stay as they were. The lowest of those became Co(CO)3* + CO*, 0.05 eV above the given state, which may be short-lived.", "On PET-MAD 14 of 56 starts of Co(CO)4* broke up, so it may split where it reaches the slab, as most of those starts put it in a ready hole in the layer. Its state is only the lowest that stayed whole.", "In rev-vdW-DF2 1 of 3 starts of Co(CO)4* on the clean face didn't stay as they were. The lowest of those became Co(CO)3* + CO*, 0.01 eV below the given state, which may be short-lived.", "On PET-MAD 27 of 112 starts of Co(CO)4* on the clean face broke up, so it may split as it lands. Its state is only the lowest that stayed whole.", "The layer alone had the program's warning on its electronic state: unconfirmed nonmagnetic state."]}, "run_times": ["a search for a fragment's layers with the learned potential PET-MAD (92 atoms): 2,304 s on 16 vCPUs (AMD EPYC).", "anneals by molecular dynamics, and relaxations with a learned potential, and not DFT (72 atoms): 112 s on one shared H100.", "relaxations with a learned potential, and not DFT (72 atoms): 2 s on one shared H100.", "rev-vdW-DF2 relaxation of a slab in our DFT code, 4 runs (72 atoms): 60 to 87 s each on 16 vCPUs (AMD EPYC).", "rev-vdW-DF2 single point on a slab in our DFT code, with a search for lower electronic states, 4 runs (72 to 81 atoms): 18 to 1,048 s each on 16 vCPUs (AMD EPYC, Intel Xeon).", "a search for a fragment's poses with the learned potential PET-MAD (73 atoms): 1,938 s on 16 vCPUs (AMD EPYC).", "a search for a step's saddles with the learned potential PET-MAD, 2 runs (73 to 81 atoms): 1,382 to 2,223 s each on 16 vCPUs (AMD EPYC).", "a search for a fragment's poses among spectators with the learned potential PET-MAD (81 atoms): 647 s on 16 vCPUs (AMD EPYC).", "rev-vdW-DF2 search for a saddle and its ends in our DFT code, with the learned potential PET-MAD choosing the steps, 2 runs (81 atoms): 1,110 to 2,357 s each on 16 vCPUs (AMD EPYC, Intel Xeon).", "r²SCAN+rVV10 single point on a slab in our DFT code, with a search for lower electronic states, 2 runs (72 to 81 atoms): 107 to 110 s each on 16 vCPUs (AMD EPYC).", "optB88-vdW single point on a slab in our DFT code, with a search for lower electronic states, 2 runs (72 to 81 atoms): 53 to 121 s each on 16 vCPUs (Intel Xeon).", "RPBE single point on a slab in our DFT code, with a search for lower electronic states, 2 runs (72 to 81 atoms): 20 to 49 s each on 16 vCPUs (AMD EPYC, Intel Xeon).", "rev-vdW-DF2 relaxation of a held top in our DFT code, with the learned potential PET-MAD choosing the steps (81 atoms): 85 s on 16 vCPUs (Intel Xeon).", "rev-vdW-DF2 force constants of an adsorbate by finite differences in our DFT code, 2 runs (81 atoms): 495 to 551 s each on 16 vCPUs (Intel Xeon)."]}